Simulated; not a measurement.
{"formula": "AgAlGe2O6", "space_group": "C2/c", "property": "infrared spectrum", "method": {"name": "r²SCAN, from the harmonic vibrations at Γ and the Born charges", "program": "dft", "known_error": "In our tests of r²SCAN on 200 measured infrared and Raman lines of 41 crystals, half of the frequencies were within 1.6% and nine in ten within 7%, soft ones worst, but no intensity was compared with a measurement."}, "notes": ["By symmetry, the optical modes are 14Ag + 16Bg, seen in Raman spectra alone; and 13Au + 14Bu, seen in infrared spectra alone.", "Only a few kinds of bond are examined in naming a mode's motion, so it may also stretch others.", "The lines are at their harmonic, transverse frequencies. Stability away from Γ wasn't calculated. Intensities are areas, averaged over directions and for a mole of the formula as it's written. A relative one has the largest as 100, and is null where symmetry forbids the line. Brackets give the direction of the field that is absorbed. Only the main shares of the kinetic energy are given.", "The remaining notes are on the crystal's structure and ground state.", "r²SCAN puts Cu's and Ag's filled d levels too high, so such a compound's gap is typically 0.8 to 1.5 eV too narrow, and can close."], "caution": "Some of these results are doubtful; see the notes after them.", "values": {"infrared_active_lines": 27, "strongest_line_cm-1": 844, "its_intensity_km_per_mol": 1118, "total_intensity_km_per_mol": 6132, "highest_polar_longitudinal_frequency_cm-1": 1035, "lines": [{"frequency_cm-1": 38, "symmetry": "Bg", "relative_intensity": null, "raman_active": true, "kinetic_energy": "Ag 87%"}, {"frequency_cm-1": 54, "symmetry": "Bu (⊥ b)", "relative_intensity": 2, "raman_active": false, "kinetic_energy": "Ag 71%"}, {"frequency_cm-1": 62, "symmetry": "Bg", "relative_intensity": null, "raman_active": true, "kinetic_energy": "Ag 44%, O 44%"}, {"frequency_cm-1": 65, "symmetry": "Ag", "relative_intensity": null, "raman_active": true, "kinetic_energy": "Ag 98%"}, {"frequency_cm-1": 72, "symmetry": "Au (∥ b)", "relative_intensity": 2, "raman_active": false, "kinetic_energy": "Ag 70%, Ge 18%"}, {"frequency_cm-1": 89, "symmetry": "Bg", "relative_intensity": null, "raman_active": true, "kinetic_energy": "Ge 48%, O 40%"}, {"frequency_cm-1": 91, "symmetry": "Ag", "relative_intensity": null, "raman_active": true, "kinetic_energy": "Ge 50%, O 41%"}, {"frequency_cm-1": 97, "symmetry": "Bg", "relative_intensity": null, "raman_active": true, "kinetic_energy": "O 54%, Ag 25%, Ge 21%"}, {"frequency_cm-1": 110, "symmetry": "Bu (⊥ b)", "relative_intensity": 1, "raman_active": false, "kinetic_energy": "O 66%, Ge 17%, Ag 16%"}, {"frequency_cm-1": 124, "symmetry": "Ag", "relative_intensity": null, "raman_active": true, "kinetic_energy": "Ge 72%, O 25%"}, {"frequency_cm-1": 150, "symmetry": "Bu (⊥ b)", "relative_intensity": 0, "raman_active": false, "kinetic_energy": "Ag 39%, O 37%, Ge 21%"}, {"frequency_cm-1": 179, "symmetry": "Au (∥ b)", "relative_intensity": 0, "raman_active": false, "kinetic_energy": "O 75%, Ge 24%"}, {"frequency_cm-1": 182, "symmetry": "Ag", "relative_intensity": null, "raman_active": true, "kinetic_energy": "O 82%"}, {"frequency_cm-1": 196, "symmetry": "Ag", "relative_intensity": null, "raman_active": true, "kinetic_energy": "O 72%, Ge 28%"}, {"frequency_cm-1": 199, "symmetry": "Bg", "relative_intensity": null, "raman_active": true, "kinetic_energy": "Ge 49%, O 32%, Al 16%"}, {"frequency_cm-1": 202, "symmetry": "Bu (⊥ b)", "relative_intensity": 1, "raman_active": false, "kinetic_energy": "O 68%, Ge 25%"}, {"frequency_cm-1": 206, "symmetry": "Bg", "relative_intensity": null, "raman_active": true, "kinetic_energy": "O 53%, Ag 20%, Al 17%"}, {"frequency_cm-1": 215, "symmetry": "Au (∥ b)", "relative_intensity": 0, "raman_active": false, "kinetic_energy": "O 87%"}, {"frequency_cm-1": 216, "symmetry": "Bg", "relative_intensity": null, "raman_active": true, "kinetic_energy": "O 70%, Ge 15%"}, {"frequency_cm-1": 229, "symmetry": "Au (∥ b)", "relative_intensity": 2, "raman_active": false, "kinetic_energy": "O 56%, Ge 30%"}, {"frequency_cm-1": 231, "symmetry": "Bu (⊥ b)", "relative_intensity": 10, "raman_active": false, "kinetic_energy": "O 84%"}, {"frequency_cm-1": 261, "symmetry": "Bu (⊥ b)", "relative_intensity": 25, "raman_active": false, "kinetic_energy": "O 74%, Ge 20%"}, {"frequency_cm-1": 263, "symmetry": "Au (∥ b)", "relative_intensity": 11, "raman_active": false, "kinetic_energy": "O 52%, Ge 47%"}, {"frequency_cm-1": 268, "symmetry": "Ag", "relative_intensity": null, "raman_active": true, "kinetic_energy": "O 84%, Ge 16%"}, {"frequency_cm-1": 268, "symmetry": "Bu (⊥ b)", "relative_intensity": 10, "raman_active": false, "kinetic_energy": "O 54%, Ge 25%"}, {"frequency_cm-1": 283, "symmetry": "Ag", "relative_intensity": null, "raman_active": true, "kinetic_energy": "O 56%, Ge 28%, Al 16%"}, {"frequency_cm-1": 294, "symmetry": "Bg", "relative_intensity": null, "raman_active": true, "kinetic_energy": "O 56%, Ge 39%"}, {"frequency_cm-1": 311, "symmetry": "Bg", "relative_intensity": null, "raman_active": true, "kinetic_energy": "O 90%"}, {"frequency_cm-1": 317, "symmetry": "Au (∥ b)", "relative_intensity": 17, "raman_active": false, "kinetic_energy": "O 77%, Ge 23%"}, {"frequency_cm-1": 338, "symmetry": "Ag", "relative_intensity": null, "raman_active": true, "kinetic_energy": "O 83%"}, {"frequency_cm-1": 361, "symmetry": "Bu (⊥ b)", "relative_intensity": 20, "raman_active": false, "kinetic_energy": "O 60%, Al 35%"}, {"frequency_cm-1": 373, "symmetry": "Au (∥ b)", "relative_intensity": 5, "raman_active": false, "kinetic_energy": "O 81%, Ge 16%"}, {"frequency_cm-1": 414, "symmetry": "Bg", "relative_intensity": null, "raman_active": true, "kinetic_energy": "O 54%, Al 26%, Ge 17%"}, {"frequency_cm-1": 426, "symmetry": "Ag", "relative_intensity": null, "raman_active": true, "kinetic_energy": "O 88%"}, {"frequency_cm-1": 433, "symmetry": "Bu (⊥ b)", "relative_intensity": 29, "raman_active": false, "kinetic_energy": "O 74%, Ge 23%"}, {"frequency_cm-1": 436, "symmetry": "Au (∥ b)", "relative_intensity": 4, "raman_active": false, "kinetic_energy": "O 71%, Ge 25%"}, {"frequency_cm-1": 470, "symmetry": "Ag", "relative_intensity": null, "raman_active": true, "kinetic_energy": "O 62%, Ge 35%"}, {"frequency_cm-1": 491, "symmetry": "Au (∥ b)", "relative_intensity": 18, "raman_active": false, "kinetic_energy": "Al 47%, O 41%"}, {"frequency_cm-1": 496, "symmetry": "Bg", "relative_intensity": null, "raman_active": true, "kinetic_energy": "O 57%, Al 27%, Ge 15%"}, {"frequency_cm-1": 517, "symmetry": "Bu (⊥ b)", "relative_intensity": 24, "raman_active": false, "kinetic_energy": "O 42%, Al 38%, Ge 21%"}, {"frequency_cm-1": 519, "symmetry": "Au (∥ b)", "relative_intensity": 3, "raman_active": false, "kinetic_energy": "O 53%, Ge 36%"}, {"frequency_cm-1": 519, "symmetry": "Bg", "relative_intensity": null, "raman_active": true, "kinetic_energy": "O 47%, Ge 36%, Al 16%"}, {"frequency_cm-1": 577, "symmetry": "Ag", "relative_intensity": null, "raman_active": true, "kinetic_energy": "Al 43%, O 36%, Ge 21%"}, {"frequency_cm-1": 580, "symmetry": "Bu (⊥ b)", "relative_intensity": 16, "raman_active": false, "kinetic_energy": "Al 54%, Ge 23%, O 23%"}, {"frequency_cm-1": 587, "symmetry": "Bg", "relative_intensity": null, "raman_active": true, "kinetic_energy": "Al 51%, O 32%, Ge 18%"}, {"frequency_cm-1": 813, "symmetry": "Bg", "relative_intensity": null, "raman_active": true, "kinetic_energy": "O 85%", "motion": "stretches Ge–O"}, {"frequency_cm-1": 825, "symmetry": "Bu (⊥ b)", "relative_intensity": 88, "raman_active": false, "kinetic_energy": "O 90%", "motion": "stretches Ge–O"}, {"frequency_cm-1": 829, "symmetry": "Ag", "relative_intensity": null, "raman_active": true, "kinetic_energy": "O 90%", "motion": "stretches Ge–O"}, {"frequency_cm-1": 836, "symmetry": "Au (∥ b)", "relative_intensity": 77, "raman_active": false, "kinetic_energy": "O 87%", "motion": "stretches Ge–O"}, {"frequency_cm-1": 844, "symmetry": "Bu (⊥ b)", "relative_intensity": 100, "raman_active": false, "kinetic_energy": "O 84%", "motion": "stretches Ge–O and Al–O"}, {"frequency_cm-1": 860, "symmetry": "Ag", "relative_intensity": null, "raman_active": true, "kinetic_energy": "O 85%", "motion": "stretches Ge–O and Al–O"}, {"frequency_cm-1": 901, "symmetry": "Bg", "relative_intensity": null, "raman_active": true, "kinetic_energy": "O 89%", "motion": "stretches Ge–O"}, {"frequency_cm-1": 928, "symmetry": "Au (∥ b)", "relative_intensity": 9, "raman_active": false, "kinetic_energy": "O 92%", "motion": "stretches Ge–O"}, {"frequency_cm-1": 969, "symmetry": "Ag", "relative_intensity": null, "raman_active": true, "kinetic_energy": "O 93%", "motion": "stretches Ge–O and Al–O"}, {"frequency_cm-1": 976, "symmetry": "Au (∥ b)", "relative_intensity": 33, "raman_active": false, "kinetic_energy": "O 92%", "motion": "stretches Ge–O and Al–O"}, {"frequency_cm-1": 985, "symmetry": "Bg", "relative_intensity": null, "raman_active": true, "kinetic_energy": "O 85%", "motion": "stretches Ge–O and Al–O"}, {"frequency_cm-1": 990, "symmetry": "Bu (⊥ b)", "relative_intensity": 41, "raman_active": false, "kinetic_energy": "O 82%", "motion": "stretches Al–O and Ge–O"}]}, "structure": {"cell": {"a": 9.997, "b": 10.932, "c": 5.432, "beta": 112.04}, "sites": [["Ag", "4e", 0, 0.0978, 0.25], ["Al", "4e", 0, 0.7855, 0.25], ["Ge", "8f", 0.1907, 0.417, 0.1875], ["O", "8f", 0.0928, 0.2894, 0.045], ["O", "8f", 0.1233, 0.1125, 0.6932], ["O", "8f", 0.1537, 0.4577, 0.4688]], "relaxed_in": "r²SCAN", "starting_structure": "a calculated one from the Alexandria database"}, "ground_state": {"method": "r²SCAN", "program": "dft", "energy_above_hull_meV_per_atom": 75, "magnetic_order": "none"}, "notes_on_the_results": {"notes": ["The second strongest line, at 825 cm⁻¹, is 88% as strong as the strongest, so a small error could make them change places.", "The Born charges, as means over directions and each element's atoms, are 1.26 for Ag, 2.84 for Al, 3.44 for Ge and −1.83 for O. A line's dipole needn't follow from the mean Born charges, since their principal values run from −2.95 to −1.12 for O."]}, "run_times": {"this_property": ["r²SCAN DFPT Γ-point phonons, permittivity and Born charges with their ground state (20 atoms, 60 k-points, further k-points of its own for the field's response): 91 s on 16 vCPUs (AMD EPYC)."]}}